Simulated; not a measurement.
{"formula": "C24H24MnN6O10", "space_group": "P-1", "property": "electric field gradients and quadrupole couplings", "method": {"name": "r²SCAN+rVV10", "program": "dft", "known_error": "In our tests on 74 crystals, none a known magnet or with a U, 83 quadrupole couplings lay typically 10% from the measured ones, but small ones can be far off, and in four salts with nearly degenerate d orbitals Fe's Mössbauer splittings were mostly 1.6 to 3 times too large."}, "notes": ["The gradients are for atoms at rest. Vzz is the tensor's principal value of largest size. A coupling is the size of eQVzz/h, for the isotope's tabulated quadrupole moment Q (Stone, IAEA, INDC(NDS)-0833, 2021). A site's number counts its element's sites in the structure's order.", "The gradients are those of the magnetic state, whose order, uneven filling of the orbitals or slight distortion can give a site a gradient or an asymmetry that the structure's symmetry forbids. Where it makes a site's atoms differ, the largest is given. An NQR line leaves out the hyperfine field of that order, which would split it.", "Our tests had no ²H, and no ¹⁴N in a molecule. Where water or a CH₃, NH₃ or NH₄ group turns, a measured coupling is an average, and can be far smaller.", "The remaining notes are on the crystal's structure and ground state.", "Without a U, the gap in r²SCAN+rVV10 of a compound with moments on an open d shell can be several times too narrow.", "r²SCAN+rVV10 can choose the wrong magnetic order, or give one to a crystal that really has none."], "caution": "Some of these results are doubtful; see the notes after them.", "structure": {"cell": {"a": 7.311, "b": 8.94, "c": 10.068, "alpha": 74.75, "beta": 71.91, "gamma": 81.34}, "sites": [["N", "2i", 0.0759, 0.848, 0.8467], ["N", "2i", 0.2304, 0.5439, 0.5696], ["N", "2i", 0.3452, 0.1953, 0.8229], ["H", "2i", 0.0469, 0.0251, 0.674], ["H", "2i", 0.1146, 0.6547, 1.0031], ["H", "2i", 0.1317, 0.8586, 0.4996], ["H", "2i", 0.164, 0.7886, 0.2071], ["H", "2i", 0.2019, 0.4718, 0.8434], ["H", "2i", 0.2924, 0.4402, 0.6134], ["H", "2i", 0.2854, 0.5795, 0.16], ["H", "2i", 0.2828, 0.2496, 0.5568], ["H", "2i", 0.3349, 0.8788, 0.094], ["H", "2i", 0.3963, 0.3676, 0.03], ["H", "2i", 0.3985, 0.0415, 0.4266], ["H", "2i", 0.4523, 0.0989, 0.1634], ["Mn", "1a", 0, 0, 0], ["C", "2i", 0.0815, 0.9012, 0.708], ["C", "2i", 0.1196, 0.6954, 0.8908], ["C", "2i", 0.1291, 0.8086, 0.6099], ["C", "2i", 0.1688, 0.5938, 0.8015], ["C", "2i", 0.1749, 0.6495, 0.6567], ["C", "2i", 0.2055, 0.5628, 0.4369], ["C", "2i", 0.279, 0.4304, 0.3662], ["C", "2i", 0.3094, 0.4612, 0.2178], ["C", "2i", 0.3121, 0.2781, 0.4412], ["C", "2i", 0.3718, 0.3426, 0.1454], ["C", "2i", 0.3754, 0.1598, 0.3678], ["C", "2i", 0.4049, 0.1913, 0.2203], ["O", "2i", 0.1242, 0.6821, 0.3801], ["O", "2i", 0.1734, 0.1834, 0.8252], ["O", "2i", 0.2025, 0.8557, 0.1101], ["O", "2i", 0.4082, 0.1148, 0.9231], ["O", "2i", 0.4466, 0.2877, 0.7216]], "relaxed_in": "r²SCAN+rVV10", "starting_structure": "a measured one from the Crystallography Open Database"}, "values": {"sites": {"N1": {"Vzz_1e21_V_per_m2": -6.84, "asymmetry": 0.04, "isotope": "14N", "quadrupole_coupling_size_MHz": 3.38, "highest_NQR_line_MHz": 2.57}, "N2": {"Vzz_1e21_V_per_m2": -6.66, "asymmetry": 0.44, "isotope": "14N", "quadrupole_coupling_size_MHz": 3.29, "highest_NQR_line_MHz": 2.83}, "N3": {"Vzz_1e21_V_per_m2": 0.41, "asymmetry": 0.62, "isotope": "14N", "quadrupole_coupling_size_MHz": 0.201, "highest_NQR_line_MHz": 0.181}, "H1": {"Vzz_1e21_V_per_m2": 2.77, "asymmetry": 0.08, "isotope": "2H", "quadrupole_coupling_size_MHz": 0.192, "highest_NQR_line_MHz": 0.147}, "H2": {"Vzz_1e21_V_per_m2": 2.83, "asymmetry": 0.07, "isotope": "2H", "quadrupole_coupling_size_MHz": 0.195, "highest_NQR_line_MHz": 0.15}, "H3": {"Vzz_1e21_V_per_m2": 2.94, "asymmetry": 0.05, "isotope": "2H", "quadrupole_coupling_size_MHz": 0.203, "highest_NQR_line_MHz": 0.155}, "H4": {"Vzz_1e21_V_per_m2": 3.3, "asymmetry": 0.12, "isotope": "2H", "quadrupole_coupling_size_MHz": 0.228, "highest_NQR_line_MHz": 0.178}, "H5": {"Vzz_1e21_V_per_m2": 2.94, "asymmetry": 0.08, "isotope": "2H", "quadrupole_coupling_size_MHz": 0.203, "highest_NQR_line_MHz": 0.157}, "H6": {"Vzz_1e21_V_per_m2": 3.07, "asymmetry": 0.22, "isotope": "2H", "quadrupole_coupling_size_MHz": 0.212, "highest_NQR_line_MHz": 0.171}, "H7": {"Vzz_1e21_V_per_m2": 2.85, "asymmetry": 0.06, "isotope": "2H", "quadrupole_coupling_size_MHz": 0.197, "highest_NQR_line_MHz": 0.151}, "H8": {"Vzz_1e21_V_per_m2": 2.81, "asymmetry": 0.1, "isotope": "2H", "quadrupole_coupling_size_MHz": 0.194, "highest_NQR_line_MHz": 0.151}, "H9": {"Vzz_1e21_V_per_m2": 3.63, "asymmetry": 0.12, "isotope": "2H", "quadrupole_coupling_size_MHz": 0.251, "highest_NQR_line_MHz": 0.196}, "H10": {"Vzz_1e21_V_per_m2": 2.89, "asymmetry": 0.05, "isotope": "2H", "quadrupole_coupling_size_MHz": 0.2, "highest_NQR_line_MHz": 0.152}, "H11": {"Vzz_1e21_V_per_m2": 2.88, "asymmetry": 0.06, "isotope": "2H", "quadrupole_coupling_size_MHz": 0.199, "highest_NQR_line_MHz": 0.152}, "H12": {"Vzz_1e21_V_per_m2": 2.84, "asymmetry": 0.05, "isotope": "2H", "quadrupole_coupling_size_MHz": 0.196, "highest_NQR_line_MHz": 0.15}, "Mn": {"Vzz_1e21_V_per_m2": 5.92, "asymmetry": 0.74, "Vzz_axis": "at 70° to its shortest bond (to O)", "isotope": "55Mn", "quadrupole_coupling_size_MHz": 47.2, "highest_NQR_line_MHz": 13.0}, "C1": {"Vzz_1e21_V_per_m2": 3.05, "asymmetry": 0.73}, "C2": {"Vzz_1e21_V_per_m2": 3.01, "asymmetry": 0.75}, "C3": {"Vzz_1e21_V_per_m2": 2.42, "asymmetry": 0.39}, "C4": {"Vzz_1e21_V_per_m2": 2.18, "asymmetry": 0.33}, "C5": {"Vzz_1e21_V_per_m2": -3.35, "asymmetry": 0.6}, "C6": {"Vzz_1e21_V_per_m2": 3.38, "asymmetry": 0.67}, "C7": {"Vzz_1e21_V_per_m2": 2.01, "asymmetry": 0.78}, "C8": {"Vzz_1e21_V_per_m2": 3.3, "asymmetry": 0.13}, "C9": {"Vzz_1e21_V_per_m2": 3.24, "asymmetry": 0.13}, "C10": {"Vzz_1e21_V_per_m2": 2.96, "asymmetry": 0.15}, "C11": {"Vzz_1e21_V_per_m2": 2.86, "asymmetry": 0.17}, "C12": {"Vzz_1e21_V_per_m2": 3.61, "asymmetry": 0.01}, "O1": {"Vzz_1e21_V_per_m2": -15.0, "asymmetry": 0.3, "isotope": "17O", "quadrupole_coupling_size_MHz": 9.31, "highest_NQR_line_MHz": 2.74}, "O2": {"Vzz_1e21_V_per_m2": 21.8, "asymmetry": 0.65, "isotope": "17O", "quadrupole_coupling_size_MHz": 13.5, "highest_NQR_line_MHz": 3.78}, "O3": {"Vzz_1e21_V_per_m2": -13.8, "asymmetry": 0.67, "isotope": "17O", "quadrupole_coupling_size_MHz": 8.55, "highest_NQR_line_MHz": 2.39}, "O4": {"Vzz_1e21_V_per_m2": 21.2, "asymmetry": 0.85, "isotope": "17O", "quadrupole_coupling_size_MHz": 13.1, "highest_NQR_line_MHz": 3.55}, "O5": {"Vzz_1e21_V_per_m2": 21.1, "asymmetry": 0.91, "isotope": "17O", "quadrupole_coupling_size_MHz": 13.1, "highest_NQR_line_MHz": 3.5}}}, "ground_state": {"method": "r²SCAN+rVV10", "program": "dft", "energy_above_hull_meV_per_atom": 302, "magnetic_order": "ferromagnetic", "kind_of_order_is_decided_in_this_method": false}, "notes_on_the_results": {"notes": ["By Löwdin's projections, Mn's d orbitals hold 5.21 electrons, and dxy + dx²−y² − (dxz + dyz)/2 − dz² is +0.04, with z along the axis of Vzz. These counts move charge from anions to cations, so they compare only between sites with like neighbours, and to about 0.03 electron. A positive imbalance makes Vzz more positive, but uneven p orbitals, which aren't counted, often outweigh it.", "Where the asymmetry is near 1, Vzz's sign and axis say little.", "The remaining notes are on the crystal's structure and ground state.", "Its volume ends 6% smaller than in the measured structure from which it began. The calculation leaves out thermal and zero-point expansion.", "The magnetic order is undecided, since the lowest states are too close to rank with confidence. The spins lie 7.3 Å or more apart and hardly couple, so they would be paramagnetic at all but the lowest temperatures."]}, "run_times": {"this_property": ["r²SCAN+rVV10 single point with electric field gradients (65 atoms, 90 k-points, spin-polarised): 1.7 min on 16 vCPUs (AMD EPYC).", "r²SCAN+rVV10 single point (65 atoms, 90 k-points, spin-polarised): 2.7 min on 16 vCPUs (Intel Xeon).", "Together these used 71 vCPU-minutes."]}}